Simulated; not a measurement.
{"guest": "W", "face": "CoAl(110)", "about": "W in place of Co, from the face inwards. That bears on whether it gathers at the face of a growing film of CoAl, or is buried in it. The face was cut from the crystal with a = 2.84 Å, with Al and Co outermost. It's the face that NiAl and RhAl have lowest in rev-vdW-DF2, and its surface energy is 5% above that of CoAl's own lowest, (210), at the middle of the film's range of chemical potentials. In r²SCAN+rVV10 a thinner clean slab has a lower magnetic state, which isn't used.", "method": "Plane-wave PAW DFT in VASP 6.6.1, with its usual datasets at 450 eV. rev-vdW-DF2 made the structures, from the proposals of the learned potential PET-MAD. RPBE, BEEF-vdW and r²SCAN+rVV10 are single points on those, with all lengths scaled to each one's own lattice. The face is an ideal one, in a small cell with no other defect, and energies are electronic unless they say otherwise. The slab is Al36Co36, 10.1 Å thick with its lowest 24 atoms held, in a cell of 0.68 nm² by 23.5 Å. Its k-mesh is 3×3 for structures and 4×4 shifted for energies, which are extrapolated from a Gaussian smearing of 0.2 eV, and have a dipole correction. The slab's runs have no spin, and each state was tested for a magnet from one start in rev-vdW-DF2. Against rev-vdW-DF2's, lengths are +1.3% in RPBE, +0.7% in BEEF-vdW, -0.7% in r²SCAN+rVV10. The guest is counted from solid W, and the atom that it replaces from ferromagnetic solid Co, which needn't be in equilibrium with this compound.", "search": "One Co atom was replaced in each of 3 of its planes. At each site, PET-MAD relaxed 32 starts up to 1.5 Å off the site, and DFT the lowest one or two that stayed within 2.4 Å of it and left the other atoms on theirs. Any structure in which whole planes of the film had slid was set aside, even if lower, since these values are for the unfaulted film. The guest may be lower between the atoms, on top of the face, or where a neighbour has filled the site, none of which is sought here, and nor is any barrier.", "known_errors": ["Our check against measurements, mostly quoted ones, had only lone atoms in pure metals, with no halogen and only two on a lattice site. It added the interstitials' zero-point energies. For the deepest H's energy against the enthalpy of solution in the bulk, in 14 cases (H), rev-vdW-DF2 was off by a mean 0.11 eV (24% of their mean size), and by 21% in the changes between them, which met our mark. The first figure is 42% in RPBE, 52% in BEEF-vdW and 23% in r²SCAN+rVV10. For the face's state against the deepest, beside the enthalpy of segregation, in 15 cases (C, S, Si and H), rev-vdW-DF2 was off by a mean 0.29 eV (23% of their mean size), and by 56% in the changes between them, which missed our mark. The first figure is 25% in RPBE, 25% in BEEF-vdW and 30% in r²SCAN+rVV10. Those on a lattice site were off by 0.70 eV (50%) and 0.75 eV (79%), against measurements that we had marked beforehand as weak.", "In random samples, the differences between a case's states and tops moved by a mean 0.01 eV (1% of their mean size) and at most 0.10 eV, in 174 cases, with two more k-points each way in rev-vdW-DF2. Lone atoms' formation energies then moved by a mean 0.01 eV (1% of their mean size) and at most 0.14 eV, in 171 cases. The Bader charges' grid wasn't tested.", "Our DFT code, a second code with its own datasets, differed on the energies between states and tops by a mean 0.02 eV (1% of their mean size) and at most 0.14 eV, in 122 cases, and in r²SCAN+rVV10 by a mean 0.02 eV (1% of their mean size) and at most 0.15 eV, in 122 cases. It didn't repeat the formation energies.", "On lattice sites, a larger slab moved those differences in rev-vdW-DF2 by a mean 0.11 eV (13% of their mean size) and at most 0.53 eV, in 18 cases, and the formation energies by a mean 0.09 eV (5% of their mean size) and at most 0.59 eV, in 20 cases.", "Between the atoms, a larger slab moved those differences in rev-vdW-DF2 by a mean 0.08 eV (4% of their mean size) and at most 0.37 eV, in 9 cases, and the formation energies by a mean 0.05 eV (4% of their mean size) and at most 0.20 eV, in 9 cases.", "With three times the starts, on the same potential, 1 of 119 states and 1 of 15 tops were new or over 0.05 eV lower."], "sites": [{"site_under_the_outermost_atoms_Å": 0.2, "the_guest_lies": "in the site", "formation_energy_eV": {"rev-vdW-DF2": 2.15, "RPBE": 2.1, "BEEF-vdW": 2.22, "r²SCAN+rVV10": 2.12, "range": "0.12 eV, 6% of their mean size", "signs": "agree"}, "energy_over_that_at_4.1_Å_eV": {"rev-vdW-DF2": -0.9, "RPBE": -0.76, "BEEF-vdW": -0.75, "r²SCAN+rVV10": -1.15, "range": "0.40 eV, 45% of their mean size", "signs": "agree"}, "in_rev-vdW-DF2": {"move_off_the_site_Å": 0.13, "height_over_the_clean_face's_outermost_atoms_Å": -0.07, "nearest_neighbours_Å": {"Co": [2.6, 2.61, 2.8, 2.81], "Al": [2.6, 2.61, 2.61, 2.62, 2.64, 2.64]}, "bader_charge_e": -1.32, "largest_move_of_a_film_atom_Å": 0.24, "it_and_its_neighbours_Å": "W 0.00 0.00 -0.07; Co 0.89 -2.44 -0.20; Al 0.49 -1.36 -2.24; Al -0.48 1.36 -2.24; Co -0.88 2.45 -0.20; Al -1.51 -2.12 0.16; Al 1.51 2.12 0.16; Al -2.55 0.66 0.14; Al 2.55 -0.65 0.13; Co -1.85 -0.65 -2.08; Co 1.85 0.66 -2.08"}}, {"site_under_the_outermost_atoms_Å": 2.1, "the_guest_lies": "in the site", "formation_energy_eV": {"rev-vdW-DF2": 2.0, "RPBE": 1.97, "BEEF-vdW": 2.09, "r²SCAN+rVV10": 2.09, "range": "0.12 eV, 6% of their mean size", "signs": "agree"}, "energy_over_that_at_4.1_Å_eV": {"rev-vdW-DF2": -1.05, "RPBE": -0.89, "BEEF-vdW": -0.88, "r²SCAN+rVV10": -1.18, "range": "0.30 eV, 30% of their mean size", "signs": "agree"}, "in_rev-vdW-DF2": {"move_off_the_site_Å": 0.46, "height_over_the_clean_face's_outermost_atoms_Å": -1.68, "nearest_neighbours_Å": {"Co": [2.36, 2.36, 2.83, 2.83], "Al": [2.62, 2.62, 2.63, 2.63, 2.68, 2.68, 2.8, 2.8]}, "bader_charge_e": -1.01, "largest_move_of_a_film_atom_Å": 0.5, "it_and_its_neighbours_Å": "W 0.00 0.00 -1.68; Co 1.77 0.63 -0.24; Co -1.77 -0.63 -0.24; Al 1.46 2.12 -2.16; Al -1.46 -2.12 -2.16; Al -2.49 0.72 -2.15; Al 2.49 -0.72 -2.15; Al 0.55 -1.52 0.46; Al -0.55 1.52 0.45; Al -0.47 1.33 -4.10; Al 0.47 -1.33 -4.10; Co 0.94 -2.63 -2.11; Co -0.94 2.63 -2.11"}}, {"site_under_the_outermost_atoms_Å": 4.1, "the_guest_lies": "in the site", "formation_energy_eV": {"rev-vdW-DF2": 3.04, "RPBE": 2.86, "BEEF-vdW": 2.97, "r²SCAN+rVV10": 3.27, "range": "0.41 eV, 14% of their mean size", "signs": "agree"}, "in_rev-vdW-DF2": {"move_off_the_site_Å": 0.1, "height_over_the_clean_face's_outermost_atoms_Å": -4.04, "nearest_neighbours_Å": {"Al": [2.55, 2.55, 2.55, 2.56, 2.57, 2.57, 2.59, 2.59], "Co": [2.77, 2.77, 2.83, 2.83, 2.9, 2.9]}, "bader_charge_e": -2.22, "largest_move_of_a_film_atom_Å": 0.19, "it_and_its_neighbours_Å": "W 0.00 0.00 -4.04; Al 1.46 2.09 -4.10; Al -1.46 -2.09 -4.10; Al 2.46 -0.70 -4.10; Al -2.46 0.70 -4.10; Al -0.50 1.40 -1.94; Al 0.50 -1.40 -1.94; Al -0.49 1.37 -6.18; Al 0.49 -1.37 -6.18; Co 1.88 0.66 -2.12; Co -1.88 -0.66 -2.11; Co -0.95 2.67 -4.10; Co 0.95 -2.67 -4.10; Co 1.90 0.67 -6.12; Co -1.90 -0.67 -6.12"}}], "run_times": ["rev-vdW-DF2 single points on a crystal at several volumes in VASP, 3 runs (1 to 2 atoms): 338 to 432 s each on 16 vCPUs (AMD EPYC).", "RPBE single points on a crystal at several volumes in VASP, 3 runs (1 to 2 atoms): 21 to 76 s each on 16 vCPUs (AMD EPYC).", "BEEF-vdW single points on a crystal at several volumes in VASP, 3 runs (1 to 2 atoms): 228 to 399 s each on 16 vCPUs (AMD EPYC, Intel Xeon).", "r²SCAN+rVV10 single points on a crystal at several volumes in VASP, 3 runs (1 to 2 atoms): 83 to 214 s each on 16 vCPUs (AMD EPYC).", "a search with the learned potential PET-MAD, 4 runs (72 atoms): 62 to 79 s each on 16 vCPUs (AMD EPYC).", "rev-vdW-DF2 relaxation of a slab in VASP, with the learned potential PET-MAD choosing the steps, 5 runs (72 atoms): 583 to 926 s each on 16 vCPUs (AMD EPYC).", "rev-vdW-DF2 single point on a slab in VASP, with Bader's charges by critic2, 4 runs (72 atoms): 475 to 718 s each on 16 vCPUs (AMD EPYC).", "RPBE, BEEF-vdW and r²SCAN+rVV10 single points on a slab in VASP, 4 runs (72 atoms): 2,971 to 3,414 s each on 16 vCPUs (AMD EPYC).", "rev-vdW-DF2 test for spin in VASP, 4 runs (72 atoms): 1,933 to 5,581 s each on 16 vCPUs (AMD EPYC, Intel Xeon)."]}